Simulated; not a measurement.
{"formula": "CuInTe2", "space_group": "Pmn2_1", "property": "relaxed structure and formation energy", "method": {"name": "r²SCAN+rVV10", "program": "dft", "known_error": "On compounds with a large volume per atom in our tests, it missed measured formation enthalpies by 0.06 eV per atom and volumes by 1.7% on average. Its competing phases and elements may have used any of our builds. Put on one zero, their energies agreed within 0.13 meV per atom in nine of ten, but about one magnetic run in fifty ended in another state."}, "notes": ["A learned potential took the relaxation's first steps, and DFT finished it. No distortion of lower symmetry was looked for, except any that an order of spins or orbitals brings, so the crystal may be unstable against one.", "The values with spin–orbit coupling rest on a further run, with no atom moved. All the others leave it out.", "The hull is built from a list of measured and predicted phases of these elements, in the same method. Most of those were relaxed by a learned potential and then loosely by DFT, which in a few left the potential's cell as it was.", "In our tests the cohesive energies of 22 transition metals missed by 0.4 eV per atom on average, and a compound carries its elements' errors in proportion.", "A label such as Te1 counts that element's sites, in the structure's order.", "The formation energy is relative to fcc Cu, fcc In and trigonal Te.", "r²SCAN+rVV10 puts Cu's and Ag's filled d levels too high, so such a compound's gap is typically 0.6 to 1.1 eV too narrow, and can close."], "caution": "Some of these results are doubtful; see the notes after them.", "structure": {"cell": {"a": 4.399, "b": 8.812, "c": 6.174}, "sites": [["Cu", "2a", 0, 0.1095, 0], ["In", "2a", 0, 0.6461, 0.0336], ["Te", "2a", 0, 0.3549, 0.2373], ["Te", "2a", 0, 0.9, 0.2892]], "relaxed_in": "r²SCAN+rVV10", "before_relaxation": {"source": "a calculated one from the Alexandria database", "space_group": "Pmn2_1", "cell": {"a": 4.465, "b": 8.953, "c": 6.28}, "sites": [["Cu", "2a", 0, 0.1078, 0], ["In", "2a", 0, 0.6445, 0.0343], ["Te", "2a", 0, 0.3529, 0.2378], ["Te", "2a", 0, 0.8994, 0.289]]}}, "values": {"formation_energy_eV_per_atom": -0.284, "energy_above_hull_meV_per_atom": 49, "cohesive_energy_eV_per_atom": 3.23, "band_gap_eV": 0.0, "states_at_fermi_level_per_eV_per_atom": 0.007, "unenhanced_sommerfeld_coefficient_mJ_per_K2_per_mol_of_atoms": 0.016, "density_g_per_cm3": 6.02, "volume_Å3_per_atom": 29.91, "magnetic_order": "none", "formation_energy_with_spin_orbit_eV_per_atom": -0.278, "band_gap_with_spin_orbit_eV": 0.0, "states_at_fermi_level_with_spin_orbit_per_eV_per_atom": 0.0, "dimensions_of_bonding": 3, "is_polar": true, "nearest_neighbours_Å": {"Cu–Te": 2.56, "In–Te": 2.74}, "neighbours": {"Cu": "4 Te (2 at 2.56, 1 at 2.57 and 1 at 2.61 Å) [CuTe₄ tetrahedron, angles 102 to 119°]", "In": "4 Te (1 at 2.74 and 3 at 2.86 Å) [InTe₄ tetrahedron, angles 100 to 119°]", "Te1": "1 Cu at 2.61 Å and 3 In at 2.86 Å", "Te2": "3 Cu (2 at 2.56 and 1 at 2.57 Å) and 1 In at 2.74 Å"}, "lowest_mixture_of_other_formulas": [{"formula": "CuIn5Te8", "space_group": "C2", "share_of_atoms": 0.5, "formation_energy_eV_per_atom": -0.403, "structure_is_from": "the Materials Project"}, {"formula": "Cu2InTe3", "space_group": "Cc", "share_of_atoms": 0.429, "formation_energy_eV_per_atom": -0.243, "structure_is_from": "Alexandria"}, {"formula": "Cu", "share_of_atoms": 0.071}], "energy_above_that_mixture_meV_per_atom": 21}, "measured": ["Measured on InCuTe2 (I-42d): band gap 1.06 eV.", "Measured on CuInTe2 (chalcopyrite, I-42d): band gap 0.95 eV (298 K).", "Measured on CuInTe2 (I-42d): band gap 0.95 eV.", "Measured on CuInTe2 (I-42d): cohesive energy 2.78 eV per atom (heat of atomization).", "Measured on CuInTe2 (I-42d): cohesive energy 2.78 eV per atom (mass spectrometry).", "Measured on CuInTe2 (chalcopyrite, I-42d): density 6.1 g/cm³.", "Measured on CuInTe2 (chalcopyrite, I-42d): density 6 g/cm³.", "Measured on CuInTe2 (I-42d): formation enthalpy -107.1 kJ/mol.", "Measured on CuInTe2 (I-42d): formation enthalpy -107.1 kJ/mol, or -0.2775 eV/atom.", "Measured on InCuTe2 (I-42d): volume 29.33 Å³/atom (diffraction)."], "notes_on_the_results": {"notes": ["The states at the Fermi level are averaged over about 0.1 eV. The mesh of k-points doesn't resolve so few, so they and the Sommerfeld coefficient are only rough.", "Through its 4 Te, Cu shares corners with 6 Cu (Cu–Te–Cu 112 to 119°) and 6 In. Through its 4 Te, In shares corners with 6 Cu and 6 In (In–Te–In 100 to 107°).", "The crystal lies 49 meV per atom above another structure of this formula, a measured one (COD 1542207) in space group I-42d. That structure has a formation energy of −0.333 eV per atom and 29.8 Å³ per atom, and is listed with 8 atoms in its primitive cell. On its own mesh of k-points, that structure's gap is 0.5 eV in r²SCAN+rVV10 (a full calculation, which looks between those k-points, may find it up to 1 eV narrower, or closed).", "No lower state came from starting with parallel spins.", "Any gap is under 0.05 eV, as the valence and conduction bands touch or nearly do.", "With spin–orbit coupling any gap is at most 0.04 eV."]}, "run_times": {"relaxation_and_ground_state": ["The learned potential PET-MAD, first guess at the structure, which DFT may not use (8 atoms): 12 s on 4 vCPUs (Intel Xeon).", "r²SCAN+rVV10 single point, 5 runs (8 atoms): from 18 s (36 k-points, spin-polarised) to 61 s (360 k-points) on 4 vCPUs (AMD EPYC), summing to 2.9 min.", "r²SCAN+rVV10 relaxation (8 atoms, 144 k-points, 5 steps): 15 s on 16 vCPUs (AMD EPYC).", "r²SCAN+rVV10 single point with band energies, 2 runs (8 atoms, 210 k-points): 22 s (bands at 192 k-points) and 44 s (bands at 545 k-points) on 16 vCPUs (AMD EPYC).", "r²SCAN+rVV10 single point with band energies (8 atoms, 210 k-points, bands at 15 k-points): 31 s on 4 vCPUs (AMD EPYC).", "r²SCAN+rVV10 single point with density of states (8 atoms, 108 k-points, 864-point k-mesh for the density of states): 16 s on 16 vCPUs (AMD EPYC).", "r²SCAN+rVV10+SOC single point with density of states (8 atoms, 108 k-points, 864-point k-mesh for the density of states): 2.8 min on 16 vCPUs (AMD EPYC).", "r²SCAN+rVV10+SOC single point with band energies (8 atoms, 108 k-points, bands at 13 k-points): 22 s on 16 vCPUs (AMD EPYC).", "Together these used 91 vCPU-minutes."]}}